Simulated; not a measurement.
{"formula": "CaPtP", "space_group": "P-6m2", "property": "orbital make-up of the electronic states", "method": {"name": "r²SCAN, with Löwdin's projections of the states", "program": "our DFT code", "known_error": "In our tests on 61 crystals, our DFT code and VASP agreed within 0.05 eV on a centre and 1 point on a share nine times in ten, but another choice of orbitals often changes a share by 10 to 60% of itself, and typically moves a centre by 0.1 eV, or by 0.3 for an early metal's d and 0.7 for a metal's p."}, "notes": ["Our DFT code projects the states on free atoms' orbitals, made orthogonal by Löwdin's method, and our own script averages over energy, so counts and shares are approximate.", "A shell's centre is the mean energy of the middle 80% of its filled states, over all its element's atoms, and its marks are the means around their 10% and 90% points. Its count includes its share of the bonds, so a formally empty shell has one too.", "Energies are from the Fermi level, and states are counted down to −12 eV, or −17 for P 3p. A shell may have gaps between its marks, so its centre is a mean and needn't be a level. Weight in a distant band can pull a mark far out, and the centre too.", "Densities of states are of both spins, and are converged to about 5%, except beside narrow peaks and in dips. Those at the Fermi level are averaged over about 0.1 eV, so beside a steep edge they take in its tail.", "The rest of the states lies in shells that aren't named, such as most elements' outer s, or in no orbital, as between the atoms. Most metals' empty p shells aren't projected on, so their neighbours' counts and shares take in part of that weight.", "The empty d shell of Ca is projected on for the shares, and not for the counts.", "The d shell of Ca is wide enough to take in part of the neighbours' states, so its weight at the Fermi level can be too high.", "These states are calculated without spin–orbit coupling, which would split Pt 5d."], "caution": "The crystal's structure or ground state is in some doubt; see the notes after the results.", "structure": {"cell": {"a": 4.039, "c": 4.229}, "sites": [["Ca", "1a", 0, 0, 0], ["Pt", "1d", "1/3", "2/3", 0.5], ["P", "1f", "2/3", "1/3", 0.5]], "relaxed_in": "r²SCAN", "starting_structure": "a calculated one from the Alexandria database"}, "values": {"filled_shells": {"Pt 5d": {"electrons_per_atom": 9.1, "centre_eV": -3.7, "lower_mark_eV": -5.8, "upper_mark_eV": -1.5}, "P 3p": {"electrons_per_atom": 4.1, "centre_eV": -3.71, "lower_mark_eV": -6.3, "upper_mark_eV": -0.5}}, "states_at_the_fermi_level_per_eV_per_atom": 0.39, "mean_states_per_eV_per_atom_in_ranges_from_the_fermi_level": {"−1.5 to 0 eV": 0.58, "−0.3 to 0 eV": 0.47, "0 to 0.3 eV": 0.33, "0 to 1.5 eV": 0.29}, "shares_at_the_fermi_level_percent": {"P 3p": 42, "Pt 5d": 31, "Ca 3d": 17, "the rest": 10}, "states_at_the_fermi_level_per_eV_per_atom_of_its_element": {"Ca 3d": 0.2, "Pt 5d": 0.37, "P 3p": 0.5}}, "ground_state": {"method": "r²SCAN", "program": "our DFT code", "energy_above_hull_meV_per_atom": 26, "magnetic_order": "none"}, "notes_on_the_results": {"notes": ["Within 1.5 eV of the Fermi level the density of states, per eV and atom and averaged over about 0.1 eV, is highest (0.72) at −0.90 eV. It stays above half of that from −2.18 to +0.08 eV, which reaches beyond those 1.5 eV. Within 1.5 eV of the Fermi level it is lowest (0.21) at +0.55 eV.", "The remaining notes are on the crystal's structure and ground state.", "The crystal lies 26 meV per atom above another structure of this formula, one from the Materials Project in space group Pmc2_1."]}, "run_times": {"this_property": ["Our DFT code, r²SCAN single point with density of states, 2 runs (3 atoms, 900 k-points, 5,776-point k-mesh for the density of states): 30 to 35 s each on 4 vCPUs (Intel Xeon).", "Of these, the runs added for the analysis of the shells (methods run: r²SCAN) used 2.0 vCPU-minutes.", "Of these, the runs added for the analysis of the Fermi level (methods run: r²SCAN) used 2.3 vCPU-minutes.", "A calculation may also rest on runs that weren't added for it."]}}